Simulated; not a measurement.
{"material": "Al3V", "structure_type": "D022", "space_group": "I4/mmm (139)", "method": "Plane-wave PAW DFT, on a perfect, fully ordered crystal. r²SCAN, PBEsol and RPBE each relaxed it at 0 K within its space group, and searched its primitive cell for a lower electronic or magnetic state. Each keeps its own lattice. The main method is r²SCAN, whose lattice and moments any further method takes, with no such search. Spin–orbit coupling is left out unless it's named. Each film or square line is a flawless single crystal at 295 K, with the bulk's bands, and with walls that are assumed to scatter every electron diffusely. Grain boundaries, liners, surface states and confinement are left out, so the narrowest widths only show that model's limit. It's solved in the relaxation-time approximation, in which each state takes the transport time of the nearest patch of the Fermi surface in the bulk's full Boltzmann solution for scattering by phonons. A mean is over 192 evenly spread orientations, as for long grains in series.", "lab_check": "This model passed its lab check on elemental metals' films. With diffuse faces the main method differed from 16 measured rises in resistivity of thin single-crystal films, of 6 elemental metals and nearly all from one laboratory, by 39% on average (12 too low), where our limit for passing is 50%, and gave about half of the one magnet's. It differed from 12 less certain values by a factor of 1.5 on average. An earlier study of this model missed a stricter limit on more films. Lines are unchecked. No compound has a firm check.", "conventional_cell_by_method": {"r²SCAN": {"a_A": 3.7447, "c_A": 8.2411}, "PBEsol": {"a_A": 3.7378, "c_A": 8.2453}, "RPBE": {"a_A": 3.7957, "c_A": 8.3654}}, "primitive_cell_in_r²SCAN": {"vectors_A": [[-1.8724, 1.8724, 4.1206], [1.8724, -1.8724, 4.1206], [1.8724, 1.8724, -4.1206]], "fractional_sites": [["Al", 0.5, 0.5, 0.0], ["Al", 0.25, 0.75, 0.5], ["Al", 0.75, 0.25, 0.5], ["V", 0.0, 0.0, 0.0]]}, "largest_difference_from_a_fuller_solution_on_the_Cartesian_axes_at_5_to_20_nm_percent": {"r²SCAN": 1.5, "PBEsol": 1.9, "RPBE": 2.0}, "widths_nm": [2, 3, 4, 5, 7, 10, 15, 20, 30, 50], "mean_resistivity_uohm_cm": {"r²SCAN": {"bulk": 33.6, "film": [235.0, 180.0, 150.0, 131.0, 108.0, 89.4, 73.4, 64.8, 55.4, 47.1], "line": [531.0, 376.0, 296.0, 248.0, 192.0, 148.0, 113.0, 94.8, 75.7, 59.6]}, "PBEsol": {"bulk": 32.2, "film": [184.0, 141.0, 118.0, 104.0, 86.1, 71.9, 59.9, 53.4, 46.6, 40.8], "line": [398.0, 282.0, 223.0, 187.0, 145.0, 113.0, 87.2, 73.9, 60.2, 48.9]}, "RPBE": {"bulk": 37.4, "film": [210.0, 162.0, 136.0, 119.0, 99.2, 83.0, 69.4, 62.0, 54.2, 47.5], "line": [450.0, 320.0, 253.0, 213.0, 166.0, 130.0, 101.0, 85.5, 69.9, 56.9]}}, "least_and_most_of_the_orientations_tried_in_r²SCAN_uohm_cm": {"film": {"5 nm": [82.8, 165.0], "10 nm": [60.9, 110.0], "20 nm": [47.4, 77.2]}, "line": {"5 nm": [136.0, 294.0], "10 nm": [90.1, 173.0], "20 nm": [63.6, 110.0]}}, "by_top_face_in_r²SCAN_uohm_cm": {"(001), with the current along [100]": {"film": {"5 nm": 143.0, "10 nm": 97.8, "20 nm": 71.4}, "line": {"5 nm": 293.0, "10 nm": 173.0, "20 nm": 110.0}}, "(001), with the current at right angles to [100]": {"film": {"5 nm": 143.0, "10 nm": 97.8, "20 nm": 71.4}, "line": {"5 nm": 293.0, "10 nm": 173.0, "20 nm": 110.0}}, "(100), with the current along [010]": {"film": {"5 nm": 165.0, "10 nm": 110.0, "20 nm": 77.2}, "line": {"5 nm": 293.0, "10 nm": 173.0, "20 nm": 109.0}}, "(100), with the current at right angles to [010]": {"film": {"5 nm": 86.7, "10 nm": 63.0, "20 nm": 48.2}, "line": {"5 nm": 136.0, "10 nm": 90.1, "20 nm": 63.6}}, "(110), with the current along [1-11]": {"film": {"5 nm": 100.0, "10 nm": 71.1, "20 nm": 53.4}, "line": {"5 nm": 196.0, "10 nm": 121.0, "20 nm": 79.7}}, "(110), with the current at right angles to [1-11]": {"film": {"5 nm": 128.0, "10 nm": 87.6, "20 nm": 63.6}, "line": {"5 nm": 264.0, "10 nm": 155.0, "20 nm": 97.4}}, "(101), with the current along [010]": {"film": {"5 nm": 158.0, "10 nm": 105.0, "20 nm": 74.9}, "line": {"5 nm": 293.0, "10 nm": 173.0, "20 nm": 109.0}}, "(101), with the current at right angles to [010]": {"film": {"5 nm": 104.0, "10 nm": 72.5, "20 nm": 53.5}, "line": {"5 nm": 183.0, "10 nm": 114.0, "20 nm": 75.4}}, "(111), with the current along [1-10]": {"film": {"5 nm": 143.0, "10 nm": 97.2, "20 nm": 70.1}, "line": {"5 nm": 272.0, "10 nm": 163.0, "20 nm": 104.0}}, "(111), with the current at right angles to [1-10]": {"film": {"5 nm": 99.3, "10 nm": 69.6, "20 nm": 51.7}, "line": {"5 nm": 158.0, "10 nm": 102.0, "20 nm": 69.5}}}, "mean_resistivity_of_a_10_nm_line": {"range_across_methods_as_percent_of_their_mean": 27.0, "over_copper's_in_the_same_functional": {"r²SCAN": 18.2, "PBEsol": 14.1, "RPBE": 15.0}}, "mean_resistivity_of_a_5_nm_line": {"range_across_methods_as_percent_of_their_mean": 28.0, "over_copper's_in_the_same_functional": {"r²SCAN": 17.1, "PBEsol": 13.0, "RPBE": 13.8}}, "run_times": ["r²SCAN relaxation of the crystal, with a search for lower electronic states, in the DFT code (4 atoms): 205 s on 16 vCPUs (AMD EPYC).", "PBEsol relaxation of the crystal, with a search for lower electronic states, in the DFT code (4 atoms): 91 s on 32 vCPUs (AMD EPYC).", "RPBE relaxation of the crystal, with a search for lower electronic states, in the DFT code (4 atoms): 81 s on 32 vCPUs (AMD EPYC).", "r²SCAN phonons and phonon-limited resistivity, in the DFT code (4 atoms): 817 s on 32 vCPUs (AMD EPYC).", "PBEsol phonons and phonon-limited resistivity, in the DFT code (4 atoms): 464 s on 32 vCPUs (AMD EPYC).", "RPBE phonons and phonon-limited resistivity, in the DFT code (4 atoms): 499 s on 32 vCPUs (AMD EPYC)."]}